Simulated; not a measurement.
{"formula": "Ga2SeS2", "space_group": "Imm2", "property": "effective masses", "method": {"name": "r²SCAN without spin–orbit coupling or phonons, as the bare bands' conductivity masses, averaged over each edge's carriers at 300 K", "program": "The DFT code and BoltzTraP2 26.3.1", "known_error": "In our tests against HSE06 with spin–orbit coupling, r²SCAN's mean masses were 8% off for the electrons of 12 semiconductors and 13% off for the holes of nine, which were mostly too light."}, "notes": ["A carrier's mass is the harmonic mean over directions.", "The distance to the next band is the least at one k-point, among the states within 0.1 eV of the edge.", "Coordinates of k are in the reciprocal axes of the conventional cell.", "The remaining notes are on the crystal's structure and ground state.", "The gap in r²SCAN is typically 20 to 30% too narrow, by our tests."], "structure": {"cell": {"a": 3.703, "b": 11.458, "c": 5.411}, "sites": [["Ga", "4d", 0, 0.1619, 0], ["Se", "2a", 0, 0, 0.2591], ["S", "4d", 0, 0.3308, 0.2391]], "relaxed_in": "r²SCAN", "starting_structure": "a calculated one, made by putting other elements into a structure from the Materials Project or the Crystallography Open Database and relaxing it with the learned potential PET-OMat"}, "values": {"electron_mass_mₑ": 0.25, "electron_masses_by_direction_mₑ": {"along a": 0.19, "along c": 0.24, "along b": 0.36}, "electron_density_of_states_mass_mₑ": 0.24, "effective_density_of_conduction_states_at_300_K_per_cm3": 3e+18, "conduction_bottom_at": "Γ", "distance_to_the_next_conduction_band_eV": 0.95, "hole_mass_mₑ": 0.82, "hole_masses_by_direction_mₑ": {"along a": 0.33, "along b": 3.3, "along c": 3.4}, "hole_density_of_states_mass_mₑ": 1.5, "effective_density_of_valence_states_at_300_K_per_cm3": 4.6e+19, "valence_top_at": "zone-boundary point k = (0, 1, 0)", "distance_to_the_next_valence_band_eV": 1.74}, "ground_state": {"method": "r²SCAN", "program": "dft", "energy_above_hull_meV_per_atom": 15, "magnetic_order": "none"}, "notes_on_the_results": {"notes": ["The remaining notes are on the crystal's structure and ground state.", "The crystal lies 15 meV per atom above another structure of this formula, one built by analogy with a form of Ga₂TeS₂, in space group I4_1md."]}, "run_times": {"this_property": ["r²SCAN single point with band energies, 6 runs (5 atoms, 72 k-points): from 7 s (bands at 99 k-points) to 16 s (bands at 320 k-points) on 4 vCPUs (AMD EPYC), summing to 70 s.", "BoltzTraP2, band interpolation and Boltzmann transport (5 atoms, 2 bands, 599 irreducible k-points): 28 s on 4 vCPUs (Intel Xeon).", "Together these used 6.5 vCPU-minutes."]}}